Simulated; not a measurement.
{"formula": "BaSbO(BO3)", "space_group": "Pnma", "property": "point defect", "of": {"defect": "Ba on Sb's site"}, "method": {"name": "r²SCAN supercell at one k-point, searched from several starting structures in PBEsol, relaxed in VASP, given its energies by single points in our DFT code, corrected for its size, and set against HSE06's band edges", "program": "VASP 6.6.1 for the supercells' structures, with our DFT code for their energies, our DFT code for the band edges and the permittivity, and pydefect 0.10.1 for the correction", "known_error": "This sort of defect wasn't checked systematically, but donors' levels deeper than 0.1 eV were 0.4 eV from measured ones on average, and anion vacancies' 0.6 eV; formation energies were 0.5 eV off for Schottky and Frenkel pairs, nearly all in halides, and a like calculation of neutral oxygen vacancies was 0.8 eV off. All those tests but the oxygen vacancies' had VASP's energies for the supercells, and not our DFT code's. The cells weren't relaxed again in our DFT code, which would usually change the energies only slightly. A capture's relaxation and emission peak are more sensitive to that."}, "notes": ["Charges from +3 to −1 were calculated, in a supercell of 56 atoms whose images lie 10.0 Å apart. There, at one mean-value k-point, away from Γ, VASP relaxed 15 defect structures with PBEsol, and then, with r²SCAN, the best at each charge that the defect held. A relaxation stops, often at its first step in the second functional, once it is predicted to gain under 4 meV more in the first or 8 meV in the second, and that gain is counted. One that runs out of steps may have up to 50 meV left. The size correction (after Kumagai and Oba) uses a static permittivity of 7 to over 200 by axis.", "This Ba has no valence electron left to give once the defect's charge is −1, so at +3 the further holes are on the host's atoms. Only the nearest neighbours are listed, so longer bonds may be left out. HSE06 often makes so wide a gap too narrow, by a few tenths of an eV or, in the widest, by over 2 eV, so levels may lie further from one edge or both than is given, and one just inside the true gap may be missed. The edges' error also passes into the formation energies of charged states, and of those with a shallow or localised carrier.", "The remaining notes are on the crystal's structure and ground state.", "The gap in r²SCAN is typically 20 to 30% too narrow, by our tests."], "structure": {"cell": {"a": 8.662, "b": 5.076, "c": 9.824}, "sites": [["Ba", "4c", 0.0063, 0.25, 0.1883], ["Sb", "4c", 0.1964, 0.25, 0.5523], ["B", "4c", 0.298, 0.25, 0.9511], ["O", "4c", 0.3036, 0.25, 0.0908], ["O", "4c", 0.4132, 0.25, 0.5802], ["O", "8d", 0.2061, 0.5101, 0.3856]], "relaxed_in": "r²SCAN", "starting_structure": "a guess, made by putting other elements into another crystal's structure, and relaxing or resizing it with learned potentials"}, "values": {"host_band_gap_eV": 4.83, "stable_charges": [3, -1], "transition_levels": [{"charges": "+3/-1", "above_valence_band_eV": 1.5, "below_conduction_band_eV": 3.33}], "formation_energy_with_fermi_level_at_valence_band_top_eV": {"+3": null, "+1": null, "0": 2.64, "-1": 3.84}, "formation_energy_with_fermi_level_in_mid_gap_eV": 1.42, "growth_for_these_energies": {"favours_the_defect": "most", "chemical_potentials_from_elements_at_0_K_eV": {"Ba": -4.14, "Sb": -0.28}, "in_equilibrium_with": ["solid Ba₃(BO₃)₂ from our own calculations", "solid BaSb₂O₆ from the Materials Project"]}, "opposite_growth": {"chemical_potentials_from_elements_at_0_K_eV": {"Ba": -4.66, "Sb": 0.0}, "in_equilibrium_with": ["elemental Sb", "solid Sb₂O₃ from the Materials Project", "solid BaB₄O₇ from the Materials Project"], "adds_to_formation_energy_eV": 0.81}, "capture_of_a_carrier": {"charge_before": 0, "captures": "electron", "zero_phonon_line_eV": 3.63, "relaxation_energy_eV": 1.12, "mean_phonon_energy_meV": 39, "huang_rhys_factor": 28.8, "classical_barrier_to_nonradiative_capture_eV": 1.41, "emission_peak_if_radiative_eV": 2.51, "emission_width_at_300_K_eV": 0.62}}, "ground_state": {"method": "r²SCAN", "program": "our DFT code", "energy_above_hull_meV_per_atom": 0, "magnetic_order": "none"}, "notes_on_the_results": {"notes": ["Aligned by the mean electrostatic potential, HSE06's valence-band top lies 0.50 eV below r²SCAN's, and its conduction-band bottom 0.27 eV above r²SCAN's, whose gap is 4.06 eV with the supercell's settings. These values leave out spin–orbit coupling, which narrows the ground state's gap by 0.02 eV. Unless it is said below, a deep level stays put while those edges move, so its depth changes by that edge's shift.", "The formation energies and levels are from single points in our DFT code with r²SCAN, at the same k-point, on the structures that VASP relaxed: the perfect cell's and the defect's at charges of +3, +2, +1, 0 and −1. The elements' energies are our DFT code's too, as the chemical potentials are. The structures, the spins, the orbitals that decide which states count and the relaxation that follows a capture are VASP's. So are r²SCAN's own gap and band edges above, and the energy by which the perfect crystal traps a carrier, which therefore compares only roughly with the energies here.", "The level (+3/−1) takes more than one electron at once, but a charge between may be stable, so a negative U isn't shown.", "At a charge of −1, it has 5 O at 2.41 to 2.72 Å, where Sb had 5 O at 1.90 to 2.57 Å, and lies 0.6 Å off the site. At a charge of +3, it has 8 O at 2.60 to 3.08 Å and 2 B at 3.09 to 3.15 Å, where Sb had 5 O at 1.90 to 2.57 Å (of which 2 O are now 3.51 to 3.55 Å away), and lies 1.3 Å off the site, and 2 O atoms have moved 2.0 to 2.2 Å off their sites, and two O have formed a bond of 1.48 Å.", "At a charge of 0 the defect can capture an electron from the conduction-band bottom, which frees 3.63 eV. The atoms then move, by 4.8 amu^½ Å in mass-weighted distance, and give 1.12 eV to phonons, so the emission peaks at 2.51 eV. Of that relaxation, 0.56 eV is the correction for the cell's size, mostly for the ions' polarisation beyond it. The motion and its forces are only those within the cell. By the forces that set off that motion, the phonons' mean energy is 39 meV, and so the Huang–Rhys factor is 29. That makes the band 0.49 eV wide at half its height in the cold, and 0.62 eV at 300 K. The two states' parabolas cross 1.4 eV up, which is the classical barrier to capture without light. Any error in HSE06's gap passes into these energies. This capture is at the level (0/−1), 1.20 eV above the valence-band top and 3.63 eV below the conduction-band bottom. That isn't among the levels above, since the state at a charge of 0 misses being stable by 0.30 eV where it comes nearest. In that state, with one unpaired electron and 89% of the atoms' spin on one O, it has 7 O at 2.54 to 3.09 Å and 2 B at 3.03 Å, where Sb had 5 O at 1.90 to 2.57 Å and 2 B at 2.73 Å, and lies 0.6 Å off the site. Stiff modes rule the phonons' mean energy, so the Huang–Rhys factor is a lower bound. The electron is taken from its band's edge, though by this method it first traps itself in this crystal, by 1.17 eV, which would lower the zero-phonon line by as much. In our tests in GaN, this method's emission peaks were 0.15 to 0.9 eV too low.", "Where this defect's charge is +3 or +2, an atom has left its site, or a carrier lies some way off, so the defect has no clear centre. The size correction's point charge is then put at whichever of several places, among the defect's parts, makes the correction largest. One point charge describes so extended a defect only roughly, so those energies and their levels are less sure.", "O₂ is taken as no richer than at 1000 K and 1 bar, and all else is at 0 K. With the Fermi level near enough to the valence-band top, or less than 1.00 eV below the conduction-band bottom, its energy may be below zero, and if so it would form until it had pushed the Fermi level back.", "At one or more charges, the potentials at the distant atoms, on which the correction for the supercell's size is aligned, disagree among themselves. So that correction is unusually uncertain there, and the values that it's likeliest to spoil aren't given.", "With two or more holes, this defect may have a lower structure than the search found, since two O atoms can then bond, and not every pair was tried. So the values that this is likeliest to change aren't given, and the others are for the structures that were found."]}, "run_times": {"this_property": ["Our DFT code, r²SCAN single point (28 atoms, 24 k-points): 21 s on 4 vCPUs (Intel Xeon).", "Our DFT code, HSE06 single point with band energies (28 atoms, 18 k-points, bands at 3 k-points): 99 s on 16 vCPUs (Intel Xeon).", "Our DFT code, r²SCAN single point with band energies (28 atoms, 54 k-points, bands at 4 k-points): 33 s on 4 vCPUs (Intel Xeon).", "Our DFT code, r²SCAN DFPT Γ-point phonons, permittivity and Born charges with their ground state (28 atoms, 24 k-points, further k-points of its own for the field's response): 96 s on 16 vCPUs (Intel Xeon).", "pydefect, finite-size charge corrections, 19 runs: 2 to 5 s each on 4 vCPUs, summing to 71 s.", "Our DFT code, r²SCAN single point, 6 runs (56 atoms, 1 k-point): from 19 s (charged cell) to 63 s (spin-polarised) on 4 vCPUs (Intel Xeon), summing to 3.2 min.", "Its runs, timed or not, include those on the perfect crystal, and any on an element, but not those behind its hull of competing phases."]}}